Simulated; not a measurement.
{"formula": "InTe", "space_group": "Fm-3m", "property": "the optical frequencies, with the atoms that move in each", "method": {"name": "lattice dynamics at Γ, starting from the crystal as relaxed in optB86b-vdW", "program": "VASP 6.6.1", "run_in": "optB86b-vdW", "as_run": ["VASP calculated the vibrations at Γ from displacements in optB86b-vdW, for the relaxed crystal."], "in_general": "The harmonic frequencies at the zone centre of the primitive cell are calculated in the ground state's own method and magnetic order, for a metal or an insulator. They leave out the longitudinal shift, anharmonicity and the rest of the zone, so they can't show that a crystal is stable. Against 15 or more crystals' measurements, r²SCAN's and HSE06's highest frequency was typically 2 or 3% off, more if soft. Our DFT code gives the force constants, or VASP the forces on displaced atoms, from which our own scripts take them. The scripts impose the crystal's symmetry and the acoustic sum rule, and find the modes."}, "notes": ["VASP calculated the vibrations at Γ from displacements in optB86b-vdW, for the relaxed crystal."], "values": {"lowest_optical_vibration_at_Γ_in_cm⁻¹": 87, "highest_vibration_at_Γ_without_the_longitudinal_shift_in_cm⁻¹": 87}, "structure": {"cell": {"a": 6.229}, "sites": [["In", "4a", 0, 0, 0], ["Te", "4b", 0.5, 0.5, 0.5]], "relaxed_in": "optB86b-vdW", "starting_structure": "a measured one from the Crystallography Open Database"}, "notes_on_the_results": {"notes": ["Optical vibrations at Γ in cm⁻¹: 87 (×3). Its kinetic energy is 53% In and 47% Te.", "Each element's frequency in cm⁻¹, if one of its atoms moved in every primitive cell, all in step, with the other atoms held, as a root mean square over sites and directions: In 63 and Te 60. The root mean square of all the frequencies at Γ, with the three acoustic ones as zero, is 61 cm⁻¹."]}, "run_times": {"this_calculation": ["VASP, optB86b-vdW forces in one displaced cell for Γ phonons, 2 runs (2 atoms, 15×15×15 k-mesh): 56 to 64 s each on 16 vCPUs."]}}